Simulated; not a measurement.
{"formula": "NdZn", "space_group": "Pm-3m", "property": "Bader charges", "method": {"name": "r²SCAN, with Bader's analysis of the density", "program": "our DFT code", "known_error": "In our tests on ten compounds of lanthanides with 4f in the core, our DFT code's charge on the lanthanide was 0.03 to 0.08 e higher than VASP's, and no other element's differed by more."}, "notes": ["A Bader charge is not an oxidation state: in a salt it's usually smaller, and in an alloy it also counts how the atoms share the space.", "Our own script averages the atoms' charges, and gives any maximum of the density on a bond between two like atoms of a non-metal or metalloid to those atoms.", "Electrons between the atoms, as in an electride, count as an atom's unless the density has a maximum there.", "The remaining notes are on the crystal's structure and ground state.", "Nd is calculated as trivalent, with its 4f electrons held in the core, so their moment and levels are left out. Its PAW file is pslibrary's, regenerated with an added f projector that was set by agreement with VASP."], "structure": {"cell": {"a": 3.669}, "sites": [["Nd", "1a", 0, 0, 0], ["Zn", "1b", 0.5, 0.5, 0.5]], "relaxed_in": "r²SCAN", "starting_structure": "a measured one from the Crystallography Open Database"}, "values": {"mean_charges_e": {"Nd": 1.12, "Zn": -1.12}, "mean_basin_volumes_Å3": {"Nd": 23.4, "Zn": 26.0}}, "ground_state": {"method": "r²SCAN", "program": "our DFT code", "energy_above_hull_meV_per_atom": 0, "magnetic_order_without_4f_moments": "none"}, "run_times": {"this_property": ["Our DFT code, r²SCAN single point with Bader charges (2 atoms, 4,394 k-points): 6 s on 4 vCPUs (AMD EPYC)."]}}